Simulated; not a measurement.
{"formula": "V3Au", "space_group": "Pm-3n", "property": "pair of antisites", "of": {"defect": "Au and V on each other's sites", "charge": 0}, "method": {"name": "r²SCAN supercell, relaxed in a fixed cell", "program": "dft", "known_error": "It wasn't checked against measurement; in seven tests a larger cell changed it by up to 0.34 eV, and may change it by more where the two atoms aren't neighbours or leave their sites."}, "notes": ["Those differ slightly, which adds to the error of any difference between the runs, and can by itself fail a check.", "Two nearby atoms of unlike elements, from among Au and V, were exchanged in an antiferromagnetic supercell of 64 atoms that repeats every 9.8 Å, and all atoms were relaxed in the fixed cell.", "The values leave out spin–orbit coupling.", "The remaining notes are on the crystal's structure and ground state.", "r²SCAN can give a metal moments that are too large, or that the real one lacks, and can choose the wrong order."], "caution": "The crystal's structure or ground state is in some doubt; see the notes after the results.", "values": {"energy_to_exchange_two_nearby_atoms_eV": 0.5}, "structure": {"cell": {"a": 4.884}, "sites": [["V", "6c", 0.25, 0, 0.5], ["Au", "2a", 0, 0, 0]], "relaxed_in": "r²SCAN", "starting_structure": "a calculated one from the Materials Project"}, "ground_state": {"method": "r²SCAN", "program": "dft", "energy_above_hull_meV_per_atom": 0, "magnetic_order": "antiferromagnetic"}, "notes_on_the_results": {"notes": ["The cheapest pair is Au–V (2.72 Å), whose exchange takes 0.50 eV.", "The mean distance to the atoms that were nearest to each site goes from 2.73 to 2.67 Å with V on Au's site (11 V and 1 Au, which end at 2.59 to 2.76 Å) and from 2.58 to 2.68 Å with Au on V's site (3 V and 1 Au, which end at 2.57 to 2.80 Å).", "The exchanged atoms' moments: V −0.3 μB, against −1.2 on its own site. Each is counted in a sphere whose size follows the atom's shortest bond, so part of a change can come from that. It has a net moment of 0.15 μB.", "A learned potential (PET-OMat) gave DFT its first guesses, and found no other low minimum by pushing the atoms around this pair, leaving aside any in which it goes back. Also relaxed: Au–V (2.74 Å), 0.02 eV higher.", "The remaining notes are on the crystal's structure and ground state.", "In its magnetic order, a distortion strains the crystal by up to 0.6%, which is averaged out in the structure that is given."]}, "run_times": {"this_property": ["The learned potential PET-OMat, relaxations of a supercell with an antisite pair (64 atoms, 2 defect positions): 22 s on 16 vCPUs (AMD EPYC).", "r²SCAN relaxation in a fixed cell, with its SCF unconverged (64 atoms, 3×3×3 k-mesh, spin-polarised): 58 min on 16 vCPUs (AMD EPYC).", "r²SCAN relaxation in a fixed cell (64 atoms, 3×3×3 k-mesh, spin-polarised, 5 steps): 3.2 h on 32 vCPUs (Intel Xeon).", "r²SCAN single point, 4 runs (spin-polarised): from 21 s (8 atoms, 1,400 k-points) to 5.0 min (64 atoms, 3×3×3 k-mesh) on 16 vCPUs (AMD EPYC), summing to 14 min.", "r²SCAN single point (8 atoms, 6×6×6 k-mesh, spin-polarised): 17 s on 4 vCPUs (AMD EPYC).", "r²SCAN single point, 2 runs (64 atoms, 175 k-points, spin-polarised): 11 min each on 32 vCPUs (AMD EPYC).", "r²SCAN relaxation in a fixed cell, 2 runs (64 atoms, 3×3×3 k-mesh, spin-polarised): 4.9 min (4 steps) and 5.9 min (5 steps) on 16 vCPUs (AMD EPYC).", "r²SCAN single point (64 atoms, 3×3×3 k-mesh, spin-polarised): 18 min on 16 vCPUs (AMD EPYC).", "Together these used 143 vCPU-hours.", "Its runs, timed or not, include those on the perfect crystal."]}}